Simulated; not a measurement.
{"fragment": "SiI2CH2CHCH2", "formula": "SiC3H5I2", "face": "PtSi(011)", "about": "Part of a network of reactions for the thermal atomic layer deposition of PtSi on itself. The slab was cut from the crystal at rev-vdW-DF2's lattice (a = 5.657, b = 3.626, c = 5.967 Å), and is 8.2 Å thick, with its lowest 50% of atoms held and Si outermost. In rev-vdW-DF2 it had the lowest surface energy of 37 endings of 9 low-index faces that aren't polar, each in its smallest cell, at chemical potentials midway between those of the film's equilibria with its two neighbouring solids. In rev-vdW-DF2's tests of this slab with Cl, CO and an adatom, a finer k-mesh than the energies' moved an energy of adsorption by up to 0.02 eV (1.4%), and more held layers by 0.11 eV (9.7%), where the percentages are of those energies' mean size.", "method": "Plane-wave PAW DFT. rev-vdW-DF2 made the structures and vibrations, from starts that learned potentials proposed, and r²SCAN+rVV10, optB88-vdW and RPBE are single points on those structures. optB88-vdW is close kin to rev-vdW-DF2, so their agreement shows little, and RPBE has no dispersion, so it binds large fragments too weakly. A star marks what is adsorbed. Each fragment is alone in its cell on a clean face, where a film that grows is crowded and rough. Energies are electronic, with no zero-point energy unless they say so. The slab is Pt48Si48, with its lowest 48 atoms held, in a cell of 1.58 nm² by 25 Å, with a dipole correction. Its k-mesh is 2×2 shifted for structures and 2×2 shifted for energies, which are extrapolated from a Gaussian smearing of 0.2 eV. Each energy had a search for lower electronic states. rev-vdW-DF2's also tested for a magnet, and the other methods have spin only where it found one. Free molecules and solids were relaxed in rev-vdW-DF2 too, in cells and meshes of their own, and each method has one cutoff for them and the slab. Atoms count as bonded within 1.22 times the sum of their covalent radii plus 0.1 Å, and hollows of different stacking aren't told apart. Wavenumbers are with the slab held still, so by the reduced mass the stretch of a bond to one of its atoms is too low, by up to about half where that atom is much the lighter.", "search": "The learned potential PET-MAD relaxed 112 starts, which were made by docking it at random sites. It then tried 96 changes to the lowest. Another learned potential relaxed 144 more starts. DFT relaxed 3 of the proposed structures.", "known_errors": ["Against 9 binding energies of H, O and small molecules on Ru, Rh and Ir, derived from measurements, the mean absolute error was 0.33 eV (29% of the mean size) in rev-vdW-DF2, 0.49 (43%) in r²SCAN+rVV10, 0.33 (29%) in optB88-vdW and 0.29 (25%) in RPBE. In rev-vdW-DF2, all of them were too strong. RPBE's error is mostly that of NH₃ and two alkanes, which it binds too weakly or not at all. In rev-vdW-DF2, 7 differences between them of over 0.2 eV (0.61 on average) were 25% off, and 100% had the right sign. So rev-vdW-DF2 missed our pass mark (0.2 eV and 25%, with differences under 50% off and 85% right in sign). Trends between faces are barely tested. No measured case had a halogen, a precursor or a large ligand, or was on Mo or a compound.", "A random 75 early fragments were searched again, about three times as hard and from another seed. In rev-vdW-DF2 that found a state over 0.1 eV lower (3% of a mean formation energy) in 6 of them, by at most 0.8 eV. The larger ones among them had had about 50 to 65 starts on PET-MAD, where later ones have 112."], "first_starts_that_became_something_else_on_PET-MAD": {"SiICH2CHCH2* + I*": 15, "SiCH2CHCH2* + 2 I*": 8, "cyclo[CH(CH2)CH2SiI]* + I*": 1, "[I][Si]12([I])[CH2][CH]1[CH2]2*": 1}, "formation_energy_eV": {"reaction": "3 CH4(g) + SiH4(g) + 2 HI(g) → SiI2CH2CHCH2* + 6.5 H2(g)", "rev-vdW-DF2": -1.07, "r²SCAN+rVV10": -1.16, "optB88-vdW": -1.07, "RPBE": 0.95, "range": "2.11 eV, 199% of their mean size (0.09 eV without RPBE)", "signs": "differ, but only by RPBE's"}, "in_rev-vdW-DF2": {"bonded": "C to 1 Si (×2); Si to 1 Pt; I to 1 Si", "bonds_to_the_slab_Å": {"C1–Si(s)": [1.95], "C4–Si(s)": [1.96], "Si9–Pt(s)": [2.37], "I11–Si(s)": [2.7]}, "own_bonds_Å": {"C1–C4": 1.57, "C4–C6": 1.54, "C6–Si9": 1.92, "Si9–I10": 2.52, "Si9–I11": 2.68}, "bader_charge_e": -0.94, "bader_charges_e": {"C1": -0.61, "C4": -0.56, "C6": -0.65, "Si9": 1.55, "I10": -0.45, "I11": -0.33}, "work_function_eV": {"clean": 5.07, "with_it": 4.51}, "d_band_centre_of_the_bonded_atoms_when_clean_eV": -3.52, "largest_move_of_a_slab_atom_Å": 0.27, "poses_and_their_eV_above_it_on_the_structures_mesh": [["C to 1 Si (×2); Si to 1 Pt; I to 1 Si", 0.0], ["C to 1 Si (×2); Si to 1 Pt; I to 1 Si", 0.14]], "structure_Å": "C1 0.00 0.00 1.70; H2 -0.66 -0.31 2.52; H3 0.98 -0.49 1.86; C4 0.18 1.56 1.72; H5 -0.76 2.00 2.12; C6 1.36 2.05 2.59; H7 1.50 1.44 3.50; H8 1.16 3.08 2.92; Si9 3.00 2.23 1.60; I10 4.34 3.91 2.92; I11 4.35 0.02 2.31; Si(s) -0.66 -0.69 0.00; Si(s) 0.37 2.30 -0.08; Pt(s) 2.73 2.73 -0.70; Si(s) 5.25 -0.46 -0.19"}, "run_times": ["a search for a fragment's poses with the learned potential PET-MAD (107 atoms): 496 s on 16 vCPUs (AMD EPYC).", "relaxations with a learned potential, and not DFT (107 atoms): 26 s on one shared H100.", "rev-vdW-DF2 relaxation of a slab, 4 runs (96 to 107 atoms): 43 to 355 s each on 16 vCPUs (AMD EPYC).", "rev-vdW-DF2 single point on a slab, with a search for lower electronic states, 3 runs (96 to 107 atoms): 25 to 340 s each on 16 vCPUs (AMD EPYC).", "r²SCAN+rVV10 single point on a slab, with a search for lower electronic states, 2 runs (96 to 107 atoms): 137 to 184 s each on 16 vCPUs (AMD EPYC).", "optB88-vdW single point on a slab, with a search for lower electronic states, 2 runs (96 to 107 atoms): 42 to 58 s each on 16 vCPUs (AMD EPYC).", "RPBE single point on a slab, with a search for lower electronic states, 2 runs (96 to 107 atoms): 25 to 43 s each on 16 vCPUs (AMD EPYC).", "rev-vdW-DF2 force constants of an adsorbate by finite differences in the DFT code, 2 runs (107 atoms): 717 to 975 s each on 16 vCPUs (AMD EPYC)."]}